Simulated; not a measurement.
{"formula": "Cu2ZnSnTeSe3", "space_group": "Cm", "property": "Seebeck coefficient against doping and temperature", "of": {"carriers": "holes"}, "method": {"name": "Boltzmann equation at a constant relaxation time, on r²SCAN's bands with spin–orbit coupling and without rVV10", "program": "The DFT code and BoltzTraP2 26.3.1", "known_error": "In our tests on six undoped semimetals at 300 K, it had the wrong sign in four, and missed the measured coefficients by 9 to 177 μV/K. In later tests with the DFT code on ScAs and WSi₂, whose bands overlap by over 1 eV, it had the right signs, and missed their small coefficients by up to 7 μV/K. In our tests on 18 doped crystals with gaps under 1 eV in r²SCAN, it missed 76 measured coefficients by 24 μV/K in the median, and nine in ten by under 100."}, "notes": ["BoltzTraP2 interpolated the bands from 468 k-points that symmetry leaves distinct, and misses further points near the edges by about 3 meV.", "Each mass is that of one parabolic band with as many holes and the same conductivity or Seebeck coefficient. Those are of the holes alone, and count the undoped crystal's own among them.", "The values without an axis are for grains of all orientations side by side. In so low a symmetry the axes are the conductivity's principal ones, which are found anew at each doping and temperature.", "While one sign of carrier conducts, the coefficient depends on how the relaxation time changes with energy, and not on its length. The second set of values has scattering in proportion to the density of states, which in doped crystals missed measurements by more, nearly always falling short, and sometimes had the wrong sign. Among undoped semimetals it had the measured sign in CoSi, NbP, NbAs, TaAs and ScAs, but on r²SCAN's bands not in Fe₂VAl.", "Doping only moves the Fermi level in the static crystal's bands, which is crude at 10²¹ per cm³. Phonon drag and polarons are left out, and whether the crystal can be so doped or so heated isn't calculated.", "The remaining notes are on the crystal's structure and ground state.", "r²SCAN+rVV10 puts Cu's and Ag's filled d levels too high, so such a compound's gap is typically 0.6 to 1.1 eV too narrow, and can close."], "caution": "Some of these results are doubtful; see the notes after them.", "values": {"net_doping_per_cm3": [1e+18, 1e+19, 1e+20, 1e+21], "seebeck_coefficient_microvolt_per_K": {"300 K": [-21, 76, 107, 55], "600 K": [-40, -7, 155, 104], "900 K": [-37, -23, 108, 139]}, "seebeck_coefficient_with_scattering_by_density_of_states_microvolt_per_K": {"300 K": [-89, -67, 25, 16], "600 K": [-87, -88, -40, 28], "900 K": [-74, -76, -75, 26]}, "seebeck_coefficient_by_axis_microvolt_per_K": {"best conducting": {"300 K": [29, 113, 100, 51], "600 K": [-2, 33, 156, 101], "900 K": [-7, 9, 129, 135]}, "second": {"300 K": [-57, 71, 115, 53], "600 K": [-70, -27, 160, 97], "900 K": [-75, -58, 108, 130]}, "third": {"300 K": [-85, -33, 127, 68], "600 K": [-78, -66, 141, 122], "900 K": [-46, -38, 60, 160]}}, "conductivity_over_relaxation_time_1e18_per_ohm_m_s": {"300 K": [1.0, 1.1, 4.4, 33], "600 K": [3.0, 2.9, 4.6, 32], "900 K": [5.9, 5.8, 6.2, 31]}, "conductivity_over_relaxation_time_by_axis_1e18_per_ohm_m_s": {"best conducting": {"300 K": [1.5, 1.8, 8.0, 49], "600 K": [4.1, 4.1, 7.6, 49], "900 K": [7.9, 7.9, 9.4, 47]}, "second": {"300 K": [0.85, 0.86, 3.7, 30], "600 K": [2.7, 2.5, 3.9, 28], "900 K": [5.3, 5.2, 5.3, 26]}, "third": {"300 K": [0.69, 0.57, 1.5, 21], "600 K": [2.2, 2.0, 2.2, 20], "900 K": [4.4, 4.2, 4.0, 20]}}, "undoped_seebeck_coefficient_microvolt_per_K": {"300 K": -32, "600 K": -44, "900 K": -39}, "undoped_seebeck_coefficient_with_scattering_by_density_of_states_microvolt_per_K": {"300 K": -90, "600 K": -86, "900 K": -74}, "undoped_seebeck_coefficient_by_axis_microvolt_per_K": {"best conducting": {"300 K": 16, "600 K": -5, "900 K": -9}, "second": {"300 K": -72, "600 K": -74, "900 K": -77}, "third": {"300 K": -87, "600 K": -80, "900 K": -46}}, "undoped_conductivity_over_relaxation_time_1e18_per_ohm_m_s": {"300 K": 1.0, "600 K": 3.0, "900 K": 5.9}, "undoped_conductivity_over_relaxation_time_by_axis_1e18_per_ohm_m_s": {"best conducting": {"300 K": 1.5, "600 K": 4.1, "900 K": 7.9}, "second": {"300 K": 0.88, "600 K": 2.7, "900 K": 5.4}, "third": {"300 K": 0.72, "600 K": 2.2, "900 K": 4.4}}, "undoped_carriers_of_each_sign_per_cm3": {"300 K": 5.6e+18, "600 K": 2e+19, "900 K": 4.8e+19}, "fermi_level_below_the_valence_band_top_eV": {"300 K": [-0.01, 0.02, 0.1, 0.3], "600 K": [-0.03, -0.02, 0.07, 0.28], "900 K": [-0.06, -0.05, 0.02, 0.25]}, "conductivity_mass_in_electron_masses": {"300 K": [0.45, 0.47, 0.64, 0.85], "600 K": [0.64, 0.65, 0.71, 0.87], "900 K": [0.76, 0.76, 0.79, 0.91]}, "seebeck_mass_in_electron_masses": {"300 K": [0.6, 0.63, 0.87, 1.9], "600 K": [0.96, 0.97, 1.1, 1.9], "900 K": [1.3, 1.3, 1.4, 1.9]}, "highest_power_factor_over_relaxation_time_1e10_W_per_m_K2_s": {"300 K": 10, "600 K": 35, "900 K": 60}, "doping_at_that_power_factor_per_cm3": {"300 K": 1e+21, "600 K": 1e+21, "900 K": 1e+21}, "seebeck_coefficient_at_that_power_factor_microvolt_per_K": {"300 K": 55, "600 K": 104, "900 K": 139}, "with_a_coefficient_of_at_least_100_microvolt_per_K": {"highest_power_factor_over_relaxation_time_1e10_W_per_m_K2_s": {"300 K": 5.3}, "doping_at_that_power_factor_per_cm3": {"300 K": 1e+20}, "seebeck_coefficient_at_that_power_factor_microvolt_per_K": {"300 K": 100}}, "overlap_of_these_bands_eV": 0.01}, "structure": {"cell": {"a": 8.192, "b": 8.128, "c": 7.076, "beta": 125.21}, "sites": [["Cu", "4b", 0, 0.2362, 0], ["Zn", "2a", 0.5027, 0, 0.5233], ["Sn", "2a", 0.0185, 0, 0.5169], ["Te", "2a", 0.6073, 0, 0.2358], ["Se", "2a", 0.1361, 0, 0.2477], ["Se", "4b", 0.1408, 0.258, 0.7822]], "relaxed_in": "r²SCAN+rVV10", "starting_structure": "a calculated one from the Open Quantum Materials Database"}, "ground_state": {"method": "r²SCAN+rVV10", "program": "dft", "energy_above_hull_meV_per_atom": 30, "magnetic_order": "none"}, "notes_on_the_results": {"notes": ["The undoped crystal's own electrons and holes change the coefficient by 10 μV/K or more up to 10¹⁹ per cm³ at 300 K, up to 10²⁰ at 600 K and up to 10²⁰ at 900 K, and the second set's often at heavier doping and lower temperature too. Those values, of which some even have their sign reversed, hang on the overlap, and on giving electrons and holes the same relaxation time. r²SCAN can close a real gap. HSE06 gives these bands a gap of 0.48 eV.", "The bands have an overlap of 0.01 eV, against a gap or overlap of under 0.05 eV without spin–orbit coupling. A narrow gap or an overlap can change much with the method, and these results with it.", "Within 0.3 eV of their top, the valence bands have maxima at a point near k = (0.03, 0, −0.04) (one valley, with one spin), at a point near k = (0.06, 0, 0) (2 valleys, with one spin, 0.01 eV lower), at Γ (one valley, 0.15 eV lower) and at Γ (one valley, 0.30 eV lower). Here k is in the reciprocal axes of the conventional cell. Valleys with a barrier of under 15 meV between them count as one. Where the coupling parts the spins, a valley that is named for a point may lie beside it.", "If the real crystal has a gap, even HSE06 may leave it too narrow or closed, since the structure was relaxed without one, which can move the bonds that set it.", "The undoped values hang on the overlap, and the coefficient above all on the assumption that electrons and holes have the same relaxation time.", "The highest power factor is sought among the dopings of 10¹⁷ to 10²¹ per cm³ that give the coefficient the carriers' own sign, and leave the Fermi level within 0.5 eV of the overlap. At 300, 600 and 900 K it is still rising at one of those limits. At 300 K its coefficient is under 100 μV/K in size, so the carriers' own conduction of heat would leave a poor thermoelectric."]}, "run_times": {"this_property": ["r²SCAN single point (8 atoms, 60 k-points): 13 s on 4 vCPUs (AMD EPYC).", "r²SCAN single point (8 atoms, 432 k-points): 16 s on 16 vCPUs (AMD EPYC).", "r²SCAN single point with band energies, 2 runs (8 atoms, 245 k-points): 26 s (bands at 294 k-points) and 69 s (bands at 1,053 k-points) on 16 vCPUs (AMD EPYC).", "r²SCAN single point with band energies (8 atoms, 245 k-points, bands at 15 k-points): 37 s on 4 vCPUs (AMD EPYC).", "r²SCAN+SOC single point with band energies, 4 runs (8 atoms, 245 k-points): from 49 s (bands at 27 k-points) to 2.3 min (bands at 210 k-points) on 16 vCPUs (AMD EPYC), summing to 5.8 min.", "BoltzTraP2, band interpolation and Boltzmann transport (8 atoms, 8 bands, 468 irreducible k-points): 23 s on 4 vCPUs (Intel Xeon).", "BoltzTraP2, band interpolation and search for valleys (8 atoms, 8 bands, 468 irreducible k-points): 21 s on 4 vCPUs (Intel Xeon).", "Together these used 2.1 vCPU-hours."]}}